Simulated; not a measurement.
{"formula": "SrSbF5", "space_group": "Pbcm", "property": "shifts of the vibrations at Γ with pressure", "method": {"name": "harmonic modes at Γ, from force constants by perturbation theory in r²SCAN, in cells with 2% less and more volume, with the shape and atoms relaxed", "program": "The DFT code, with our own scripts for the modes and their slopes", "known_error": "In our tests on 14 insulators without moments, half of 62 measured slopes, all under 10 cm⁻¹ per GPa, were met within 0.4, and nine in ten within 1.1."}, "notes": ["A Grüneisen parameter is −d ln ν/d ln V, and a slope is that times the frequency over the bulk modulus, both at zero pressure and 0 K.", "Under 50 cm⁻¹ neither a Grüneisen parameter nor a slope counts as a value, since a small error in the forces can change them much.", "In our tests, two codes' Grüneisen parameters differed by up to 0.15 for lines above 170 cm⁻¹, and mostly by up to 0.4 for those from 90 to 150, and none under 90 was compared. For a line near 90 cm⁻¹ that pressure softens fast, they were −5.9 and −4.4.", "Polar modes are taken at their transverse frequencies.", "The values leave out spin–orbit coupling.", "The remaining notes are on the crystal's structure and ground state.", "The gap of a halide in r²SCAN is typically 25 to 35% too narrow, by our tests."], "caution": "The crystal's structure or ground state is in some doubt; see the notes after the results.", "values": {"highest_mode_slope_cm-1_per_GPa": 1.8, "highest_mode_gruneisen_parameter": 0.15, "least_gruneisen_parameter_of_modes_from_50_cm-1": 0.04, "modes": [{"frequency_cm-1": 42, "symmetry": "Ag", "allowed_in": "Raman", "gruneisen_parameter": null, "slope_cm-1_per_GPa": null, "kinetic_energy_and_motion": "F 38%, Sb 36%, Sr 26%; shifts SbF₅ groups"}, {"frequency_cm-1": 44, "symmetry": "B1g", "allowed_in": "Raman", "gruneisen_parameter": null, "slope_cm-1_per_GPa": null, "kinetic_energy_and_motion": "F 51%, Sb 45%; shifts SbF₅ groups"}, {"frequency_cm-1": 59, "symmetry": "B1g", "allowed_in": "Raman", "gruneisen_parameter": 1.5, "slope_cm-1_per_GPa": 2.0, "kinetic_energy_and_motion": "Sb 40%, Sr 32%, F 28%"}, {"frequency_cm-1": 60, "symmetry": "Ag", "allowed_in": "Raman", "gruneisen_parameter": 1.2, "slope_cm-1_per_GPa": 1.6, "kinetic_energy_and_motion": "Sb 55%, F 43%; shifts SbF₅ groups"}, {"frequency_cm-1": 62, "symmetry": "B2g", "allowed_in": "Raman", "gruneisen_parameter": 1.3, "slope_cm-1_per_GPa": 1.8, "kinetic_energy_and_motion": "Sb 42%, F 29%, Sr 29%; shifts SbF₅ groups"}, {"frequency_cm-1": 69, "symmetry": "B1u", "allowed_in": "infrared", "gruneisen_parameter": 0.8, "slope_cm-1_per_GPa": 1.2, "kinetic_energy_and_motion": "F 56%, Sr 42%; turns SbF₅ groups"}, {"frequency_cm-1": 74, "symmetry": "B3u", "allowed_in": "infrared", "gruneisen_parameter": 1.2, "slope_cm-1_per_GPa": 2.0, "kinetic_energy_and_motion": "F 58%, Sb 40%"}, {"frequency_cm-1": 76, "symmetry": "B2u", "allowed_in": "infrared", "gruneisen_parameter": 1.3, "slope_cm-1_per_GPa": 2.3, "kinetic_energy_and_motion": "Sb 67%, F 30%; shifts SbF₅ groups"}, {"frequency_cm-1": 81, "symmetry": "Au", "allowed_in": "neither Raman nor infrared", "gruneisen_parameter": 1.6, "slope_cm-1_per_GPa": 3.0, "kinetic_energy_and_motion": "Sr 50%, F 47%"}, {"frequency_cm-1": 83, "symmetry": "B3g", "allowed_in": "Raman", "gruneisen_parameter": 0.2, "slope_cm-1_per_GPa": 0.5, "kinetic_energy_and_motion": "Sr 52%, F 47%"}, {"frequency_cm-1": 90, "symmetry": "B1g", "allowed_in": "Raman", "gruneisen_parameter": 1.5, "slope_cm-1_per_GPa": 3.1, "kinetic_energy_and_motion": "F 59%, Sb 29%"}, {"frequency_cm-1": 103, "symmetry": "Ag", "allowed_in": "Raman", "gruneisen_parameter": 2.1, "slope_cm-1_per_GPa": 4.9, "kinetic_energy_and_motion": "F 55%, Sb 24%, Sr 21%"}, {"frequency_cm-1": 104, "symmetry": "B2g", "allowed_in": "Raman", "gruneisen_parameter": 2.6, "slope_cm-1_per_GPa": 6.1, "kinetic_energy_and_motion": "Sr 50%, F 48%"}, {"frequency_cm-1": 106, "symmetry": "Au", "allowed_in": "neither Raman nor infrared", "gruneisen_parameter": 0.6, "slope_cm-1_per_GPa": 1.5, "kinetic_energy_and_motion": "F 79%; turns SbF₅ groups"}, {"frequency_cm-1": 106, "symmetry": "B2g", "allowed_in": "Raman", "gruneisen_parameter": 0.8, "slope_cm-1_per_GPa": 1.9, "kinetic_energy_and_motion": "F 67%, Sr 29%; turns SbF₅ groups"}, {"frequency_cm-1": 109, "symmetry": "B2u", "allowed_in": "infrared", "gruneisen_parameter": 1.2, "slope_cm-1_per_GPa": 2.9, "kinetic_energy_and_motion": "F 75%, Sr 16%"}, {"frequency_cm-1": 109, "symmetry": "Au", "allowed_in": "neither Raman nor infrared", "gruneisen_parameter": 1.5, "slope_cm-1_per_GPa": 3.6, "kinetic_energy_and_motion": "F 53%, Sb 47%; shifts SbF₅ groups"}, {"frequency_cm-1": 113, "symmetry": "B3u", "allowed_in": "infrared", "gruneisen_parameter": 0.9, "slope_cm-1_per_GPa": 2.3, "kinetic_energy_and_motion": "F 62%, Sb 29%"}, {"frequency_cm-1": 115, "symmetry": "B3g", "allowed_in": "Raman", "gruneisen_parameter": 0.4, "slope_cm-1_per_GPa": 1.0, "kinetic_energy_and_motion": "F 89%; turns SbF₅ groups"}, {"frequency_cm-1": 121, "symmetry": "B1u", "allowed_in": "infrared", "gruneisen_parameter": 1.7, "slope_cm-1_per_GPa": 4.5, "kinetic_energy_and_motion": "F 86%; turns SbF₅ groups"}, {"frequency_cm-1": 121, "symmetry": "B2u", "allowed_in": "infrared", "gruneisen_parameter": 1.6, "slope_cm-1_per_GPa": 4.3, "kinetic_energy_and_motion": "F 51%, Sr 35%; bends SbF₅ groups"}, {"frequency_cm-1": 125, "symmetry": "B3g", "allowed_in": "Raman", "gruneisen_parameter": 1.1, "slope_cm-1_per_GPa": 3.2, "kinetic_energy_and_motion": "Sb 68%, F 26%; shifts SbF₅ groups"}, {"frequency_cm-1": 131, "symmetry": "B3u", "allowed_in": "infrared", "gruneisen_parameter": 1.6, "slope_cm-1_per_GPa": 4.8, "kinetic_energy_and_motion": "Sr 43%, F 32%, Sb 25%"}, {"frequency_cm-1": 134, "symmetry": "B2u", "allowed_in": "infrared", "gruneisen_parameter": 1.6, "slope_cm-1_per_GPa": 4.8, "kinetic_energy_and_motion": "Sr 53%, F 44%"}, {"frequency_cm-1": 135, "symmetry": "B2g", "allowed_in": "Raman", "gruneisen_parameter": 1.4, "slope_cm-1_per_GPa": 4.2, "kinetic_energy_and_motion": "F 68%, Sr 28%; turns SbF₅ groups"}, {"frequency_cm-1": 135, "symmetry": "B1u", "allowed_in": "infrared", "gruneisen_parameter": 2.4, "slope_cm-1_per_GPa": 7.3, "kinetic_energy_and_motion": "Sr 59%, F 34%"}, {"frequency_cm-1": 136, "symmetry": "Ag", "allowed_in": "Raman", "gruneisen_parameter": 1.3, "slope_cm-1_per_GPa": 4.1, "kinetic_energy_and_motion": "Sr 43%, F 42%, Sb 16%"}, {"frequency_cm-1": 139, "symmetry": "B1u", "allowed_in": "infrared", "gruneisen_parameter": 0.9, "slope_cm-1_per_GPa": 2.9, "kinetic_energy_and_motion": "F 49%, Sr 47%"}, {"frequency_cm-1": 139, "symmetry": "B3g", "allowed_in": "Raman", "gruneisen_parameter": 1.3, "slope_cm-1_per_GPa": 4.0, "kinetic_energy_and_motion": "F 68%, Sr 26%; turns SbF₅ groups"}, {"frequency_cm-1": 149, "symmetry": "B1g", "allowed_in": "Raman", "gruneisen_parameter": 2.0, "slope_cm-1_per_GPa": 6.8, "kinetic_energy_and_motion": "Sr 59%, F 30%"}, {"frequency_cm-1": 151, "symmetry": "Au", "allowed_in": "neither Raman nor infrared", "gruneisen_parameter": 1.0, "slope_cm-1_per_GPa": 3.4, "kinetic_energy_and_motion": "F 55%, Sr 31%"}, {"frequency_cm-1": 155, "symmetry": "B2u", "allowed_in": "infrared", "gruneisen_parameter": 2.9, "slope_cm-1_per_GPa": 10.0, "kinetic_energy_and_motion": "F 59%, Sr 37%"}, {"frequency_cm-1": 156, "symmetry": "B1g", "allowed_in": "Raman", "gruneisen_parameter": 2.5, "slope_cm-1_per_GPa": 9.0, "kinetic_energy_and_motion": "Sr 51%, F 43%"}, {"frequency_cm-1": 169, "symmetry": "B2g", "allowed_in": "Raman", "gruneisen_parameter": 1.9, "slope_cm-1_per_GPa": 7.2, "kinetic_energy_and_motion": "Sr 47%, F 42%"}, {"frequency_cm-1": 178, "symmetry": "B1g", "allowed_in": "Raman", "gruneisen_parameter": 1.32, "slope_cm-1_per_GPa": 5.3, "kinetic_energy_and_motion": "F 64%, Sr 28%"}, {"frequency_cm-1": 179, "symmetry": "B3u", "allowed_in": "infrared", "gruneisen_parameter": 2.39, "slope_cm-1_per_GPa": 9.7, "kinetic_energy_and_motion": "F 83%, Sr 16%"}, {"frequency_cm-1": 184, "symmetry": "Ag", "allowed_in": "Raman", "gruneisen_parameter": 1.55, "slope_cm-1_per_GPa": 6.4, "kinetic_energy_and_motion": "F 78%, Sb 17%; bends SbF₅ groups"}, {"frequency_cm-1": 205, "symmetry": "Au", "allowed_in": "neither Raman nor infrared", "gruneisen_parameter": 1.03, "slope_cm-1_per_GPa": 4.8, "kinetic_energy_and_motion": "F 99%; bends SbF₅ groups"}, {"frequency_cm-1": 215, "symmetry": "B2g", "allowed_in": "Raman", "gruneisen_parameter": 1.01, "slope_cm-1_per_GPa": 4.9, "kinetic_energy_and_motion": "F 89%; bends SbF₅ groups"}, {"frequency_cm-1": 217, "symmetry": "B1g", "allowed_in": "Raman", "gruneisen_parameter": 0.63, "slope_cm-1_per_GPa": 3.1, "kinetic_energy_and_motion": "F 85%; bends SbF₅ groups"}, {"frequency_cm-1": 218, "symmetry": "B1u", "allowed_in": "infrared", "gruneisen_parameter": 1.24, "slope_cm-1_per_GPa": 6.1, "kinetic_energy_and_motion": "F 89%; bends SbF₅ groups"}, {"frequency_cm-1": 219, "symmetry": "B3u", "allowed_in": "infrared", "gruneisen_parameter": 0.42, "slope_cm-1_per_GPa": 2.1, "kinetic_energy_and_motion": "F 89%; bends SbF₅ groups"}, {"frequency_cm-1": 225, "symmetry": "Ag", "allowed_in": "Raman", "gruneisen_parameter": 0.19, "slope_cm-1_per_GPa": 0.9, "kinetic_energy_and_motion": "F 88%; bends SbF₅ groups"}, {"frequency_cm-1": 235, "symmetry": "B3g", "allowed_in": "Raman", "gruneisen_parameter": 1.35, "slope_cm-1_per_GPa": 7.2, "kinetic_energy_and_motion": "F 98%; bends SbF₅ groups"}, {"frequency_cm-1": 242, "symmetry": "B2g", "allowed_in": "Raman", "gruneisen_parameter": 1.51, "slope_cm-1_per_GPa": 8.3, "kinetic_energy_and_motion": "F 92%; bends SbF₅ groups"}, {"frequency_cm-1": 243, "symmetry": "B2u", "allowed_in": "infrared", "gruneisen_parameter": 0.25, "slope_cm-1_per_GPa": 1.4, "kinetic_energy_and_motion": "F 74%, Sr 20%; bends SbF₅ groups"}, {"frequency_cm-1": 248, "symmetry": "B1u", "allowed_in": "infrared", "gruneisen_parameter": 1.74, "slope_cm-1_per_GPa": 9.8, "kinetic_energy_and_motion": "F 98%; bends SbF₅ groups"}, {"frequency_cm-1": 249, "symmetry": "B3g", "allowed_in": "Raman", "gruneisen_parameter": 1.87, "slope_cm-1_per_GPa": 10.5, "kinetic_energy_and_motion": "F 97%; bends SbF₅ groups"}, {"frequency_cm-1": 259, "symmetry": "Au", "allowed_in": "neither Raman nor infrared", "gruneisen_parameter": 1.74, "slope_cm-1_per_GPa": 10.2, "kinetic_energy_and_motion": "F 95%; bends SbF₅ groups"}, {"frequency_cm-1": 263, "symmetry": "B2u", "allowed_in": "infrared", "gruneisen_parameter": 0.57, "slope_cm-1_per_GPa": 3.4, "kinetic_energy_and_motion": "F 72%, Sb 28%; stretches Sb–F antisymmetrically"}, {"frequency_cm-1": 265, "symmetry": "B3u", "allowed_in": "infrared", "gruneisen_parameter": 0.65, "slope_cm-1_per_GPa": 3.9, "kinetic_energy_and_motion": "F 74%, Sb 25%; bends SbF₅ groups"}, {"frequency_cm-1": 282, "symmetry": "B1g", "allowed_in": "Raman", "gruneisen_parameter": 0.87, "slope_cm-1_per_GPa": 5.6, "kinetic_energy_and_motion": "F 79%, Sb 15%; bends SbF₅ groups"}, {"frequency_cm-1": 286, "symmetry": "B2u", "allowed_in": "infrared", "gruneisen_parameter": 1.03, "slope_cm-1_per_GPa": 6.7, "kinetic_energy_and_motion": "F 80%, Sb 18%; bends SbF₅ groups"}, {"frequency_cm-1": 287, "symmetry": "Ag", "allowed_in": "Raman", "gruneisen_parameter": 1.12, "slope_cm-1_per_GPa": 7.3, "kinetic_energy_and_motion": "F 84%; bends SbF₅ groups"}, {"frequency_cm-1": 298, "symmetry": "Ag", "allowed_in": "Raman", "gruneisen_parameter": 0.79, "slope_cm-1_per_GPa": 5.3, "kinetic_energy_and_motion": "F 87%; bends SbF₅ groups"}, {"frequency_cm-1": 301, "symmetry": "B1u", "allowed_in": "infrared", "gruneisen_parameter": 0.58, "slope_cm-1_per_GPa": 4.0, "kinetic_energy_and_motion": "F 60%, Sb 35%"}, {"frequency_cm-1": 304, "symmetry": "Au", "allowed_in": "neither Raman nor infrared", "gruneisen_parameter": 0.8, "slope_cm-1_per_GPa": 5.5, "kinetic_energy_and_motion": "F 75%, Sb 25%; stretches Sb–F antisymmetrically"}, {"frequency_cm-1": 314, "symmetry": "B2g", "allowed_in": "Raman", "gruneisen_parameter": 0.85, "slope_cm-1_per_GPa": 6.0, "kinetic_energy_and_motion": "F 70%, Sb 25%"}, {"frequency_cm-1": 322, "symmetry": "B1g", "allowed_in": "Raman", "gruneisen_parameter": 0.57, "slope_cm-1_per_GPa": 4.2, "kinetic_energy_and_motion": "F 83%; bends SbF₅ groups"}, {"frequency_cm-1": 323, "symmetry": "B3u", "allowed_in": "infrared", "gruneisen_parameter": 0.87, "slope_cm-1_per_GPa": 6.3, "kinetic_energy_and_motion": "F 91%; bends SbF₅ groups"}, {"frequency_cm-1": 350, "symmetry": "B3g", "allowed_in": "Raman", "gruneisen_parameter": 0.88, "slope_cm-1_per_GPa": 6.9, "kinetic_energy_and_motion": "F 91%; bends SbF₅ groups"}, {"frequency_cm-1": 352, "symmetry": "B2u", "allowed_in": "infrared", "gruneisen_parameter": 1.13, "slope_cm-1_per_GPa": 9.0, "kinetic_energy_and_motion": "F 98%; bends SbF₅ groups"}, {"frequency_cm-1": 355, "symmetry": "B1u", "allowed_in": "infrared", "gruneisen_parameter": 0.94, "slope_cm-1_per_GPa": 7.5, "kinetic_energy_and_motion": "F 99%; stretches Sb–F antisymmetrically"}, {"frequency_cm-1": 363, "symmetry": "B2g", "allowed_in": "Raman", "gruneisen_parameter": 1.01, "slope_cm-1_per_GPa": 8.3, "kinetic_energy_and_motion": "F 100%"}, {"frequency_cm-1": 366, "symmetry": "B1g", "allowed_in": "Raman", "gruneisen_parameter": 0.85, "slope_cm-1_per_GPa": 7.0, "kinetic_energy_and_motion": "F 94%; stretches Sb–F antisymmetrically"}, {"frequency_cm-1": 373, "symmetry": "B1u", "allowed_in": "infrared", "gruneisen_parameter": 1.15, "slope_cm-1_per_GPa": 9.7, "kinetic_energy_and_motion": "F 98%; bends SbF₅ groups"}, {"frequency_cm-1": 383, "symmetry": "Ag", "allowed_in": "Raman", "gruneisen_parameter": 0.97, "slope_cm-1_per_GPa": 8.4, "kinetic_energy_and_motion": "F 95%; stretches Sb–F antisymmetrically"}, {"frequency_cm-1": 384, "symmetry": "Au", "allowed_in": "neither Raman nor infrared", "gruneisen_parameter": 1.07, "slope_cm-1_per_GPa": 9.3, "kinetic_energy_and_motion": "F 100%; bends SbF₅ groups"}, {"frequency_cm-1": 404, "symmetry": "B3u", "allowed_in": "infrared", "gruneisen_parameter": 0.72, "slope_cm-1_per_GPa": 6.6, "kinetic_energy_and_motion": "F 96%; stretches Sb–F"}, {"frequency_cm-1": 409, "symmetry": "B3g", "allowed_in": "Raman", "gruneisen_parameter": 0.78, "slope_cm-1_per_GPa": 7.3, "kinetic_energy_and_motion": "F 100%; stretches Sb–F antisymmetrically"}, {"frequency_cm-1": 410, "symmetry": "B2g", "allowed_in": "Raman", "gruneisen_parameter": 0.76, "slope_cm-1_per_GPa": 7.0, "kinetic_energy_and_motion": "F 96%; stretches Sb–F antisymmetrically"}, {"frequency_cm-1": 417, "symmetry": "B1g", "allowed_in": "Raman", "gruneisen_parameter": 0.37, "slope_cm-1_per_GPa": 3.5, "kinetic_energy_and_motion": "F 99%; stretches Sb–F"}, {"frequency_cm-1": 425, "symmetry": "B2u", "allowed_in": "infrared", "gruneisen_parameter": 0.36, "slope_cm-1_per_GPa": 3.5, "kinetic_energy_and_motion": "F 95%; stretches Sb–F"}, {"frequency_cm-1": 427, "symmetry": "B3u", "allowed_in": "infrared", "gruneisen_parameter": 0.46, "slope_cm-1_per_GPa": 4.4, "kinetic_energy_and_motion": "F 97%; stretches Sb–F antisymmetrically"}, {"frequency_cm-1": 430, "symmetry": "Au", "allowed_in": "neither Raman nor infrared", "gruneisen_parameter": 0.78, "slope_cm-1_per_GPa": 7.6, "kinetic_energy_and_motion": "F 97%; stretches Sb–F antisymmetrically"}, {"frequency_cm-1": 437, "symmetry": "Ag", "allowed_in": "Raman", "gruneisen_parameter": 0.3, "slope_cm-1_per_GPa": 3.0, "kinetic_energy_and_motion": "F 100%; stretches Sb–F"}, {"frequency_cm-1": 490, "symmetry": "B3g", "allowed_in": "Raman", "gruneisen_parameter": 0.67, "slope_cm-1_per_GPa": 7.4, "kinetic_energy_and_motion": "F 83%, Sb 17%; stretches Sb–F antisymmetrically"}, {"frequency_cm-1": 517, "symmetry": "B2u", "allowed_in": "infrared", "gruneisen_parameter": 0.04, "slope_cm-1_per_GPa": 0.5, "kinetic_energy_and_motion": "F 90%; stretches Sb–F"}, {"frequency_cm-1": 522, "symmetry": "Ag", "allowed_in": "Raman", "gruneisen_parameter": 0.1, "slope_cm-1_per_GPa": 1.2, "kinetic_energy_and_motion": "F 90%; stretches Sb–F"}, {"frequency_cm-1": 537, "symmetry": "B1g", "allowed_in": "Raman", "gruneisen_parameter": 0.08, "slope_cm-1_per_GPa": 1.0, "kinetic_energy_and_motion": "F 87%; stretches Sb–F"}, {"frequency_cm-1": 542, "symmetry": "B3u", "allowed_in": "infrared", "gruneisen_parameter": 0.15, "slope_cm-1_per_GPa": 1.8, "kinetic_energy_and_motion": "F 87%; stretches Sb–F"}], "bulk_modulus_GPa": 44, "percent_change_of_axes_for_1_percent_of_volume": {"a": 0.34, "b": 0.41, "c": 0.26}}, "structure": {"cell": {"a": 4.403, "b": 8.801, "c": 11.179}, "sites": [["Sr", "4c", 0.013, 0.25, 0], ["Sb", "4d", 0.3922, 0.0541, 0.25], ["F", "4d", 0.0764, 0.2146, 0.25], ["F", "8e", 0.0897, 0.5117, 0.6129], ["F", "8e", 0.4743, 0.703, 0.1119]], "relaxed_in": "r²SCAN", "starting_structure": "a measured one from the Crystallography Open Database"}, "ground_state": {"method": "r²SCAN", "program": "dft", "energy_above_hull_meV_per_atom": 0, "magnetic_order": "none"}, "notes_on_the_results": {"notes": ["A separate calculation of its harmonic spectrum, by frozen waves, found no imaginary mode at its own wavevectors.", "The remaining notes are on the crystal's structure and ground state.", "Learned potentials relaxed some other structures of this formula and put them higher, and DFT didn't calculate them, so one may still be lower."]}, "run_times": {"this_property": ["r²SCAN relaxation in a fixed cell, 8 runs (28 atoms, 108 k-points): from 20 s (2 steps) to 34 s (5 steps) on 16 vCPUs (AMD EPYC), summing to 3.5 min.", "r²SCAN DFPT Γ-point phonons with their ground state, 3 runs (28 atoms, 24 k-points): 44 to 61 s each on 16 vCPUs (AMD EPYC), summing to 2.6 min.", "Together these used 98 vCPU-minutes."]}}